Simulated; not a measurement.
{"formula": "Ca2Au6Ga", "space_group": "P-3m1", "property": "optical response and colour of a metal", "method": {"name": "r²SCAN", "program": "dft", "known_error": "In our tests on 21 metals, its reflectance near 633 nm missed the measured one by 4 percentage points in the median, but by 19 to 28 in copper, TiN and AuAl₂, and in an earlier test by 38 in VN."}, "notes": ["The spectrum is that of independent particles, without local fields or spin–orbit coupling. The free electrons' damping isn't calculated, but taken as 0.1 eV. The transitions between bands are smeared by 0.1 eV, and their lifetimes, which would smooth peaks and dips, are left out.", "A reflectance is a flat surface's at normal incidence, and the colour is that of its mirror reflection in daylight. They and ε are means over polarisations. The film is free-standing and has that mean ε, and the sunlight is AM1.5G. The sphere is far smaller than the wavelength, and a value for a range is a mean over photon energy.", "r²SCAN puts the filled d bands of Au too high, so any transitions from them begin too low, in a true metal by some tenths of an eV.", "The lowest plasmon is taken as the first energy at which ε₁ rises through zero with an ε₂ under 2, or under 5 if that zero is sharp. The strongest peak of energy loss can lie far higher. Over 8 eV ε₁ often grazes zero, so the plasmon can be many eV wide, and another zero could have counted. Its energy hasn't been tested against measurement."], "structure": {"cell": {"a": 6.011, "c": 5.843}, "sites": [["Ca", "2d", "1/3", "2/3", 0.1599], ["Au", "6i", 0.1773, 0.8227, 0.6888], ["Ga", "1a", 0, 0, 0]], "relaxed_in": "r²SCAN", "starting_structure": "a calculated one from the Alexandria database"}, "values": {"unscreened_plasma_energy_of_free_electrons_eV": 5.41, "least_unscreened_plasma_energy_over_polarisations_eV": 4.55, "polarisation_of_plasmon_and_onset": "across c", "lowest_plasmon_eV": 10.84, "interband_onset_eV": null, "reflectance_percent": {"450 nm": 67, "550 nm": 72, "633 nm": 76, "650 nm": 76}, "permittivity_at_633_nm": {"ε1": -17, "ε2": 15}, "interband_ε2": {"0.5 eV": 67, "0.75 eV": 54, "1 eV": 45, "1.25 eV": 32, "1.5 eV": 29, "2 eV": 13, "3 eV": 4.9, "5 eV": 5.7}, "plasmonic_quality_−ε1/ε2_at_633_nm": 1.2, "colour_CIELAB": {"L*": 88, "a*": 0, "b*": 5, "C*": 5}, "sunlight_absorbed_by_an_opaque_piece_percent": 27, "daylight_through_a_10_nm_film_percent": 31, "width_of_hyperbolic_range_eV": 0.0, "absorption_of_a_small_sphere_in_water_um2_per_um3": {"400 to 700 nm": 25, "700 to 1350 nm": 3.4}, "mean_interband_ε2_from_800_to_2500_nm": 45}, "ground_state": {"method": "r²SCAN", "program": "dft", "energy_above_hull_meV_per_atom": 23, "magnetic_order": "none"}, "notes_on_the_results": {"notes": ["The free electrons' plasma energy is 5.41 eV (5.8 across c and 4.6 along c). The plasmon is given for light polarised across c, where the crystal conducts best. That polarisation's ε₁ first rises through zero at 4.65 eV, but with an ε₂ of 4.7 that is too damped to count as a plasmon. With such a loss a zero counts only if its width is under a fifth of its energy, and this one's width is more than that energy. The lowest zero that is sharp, or has little loss, is the plasmon at 10.84 eV.", "Up to 8 eV, the mean ε₂ of the transitions between bands has a local peak of 5.7 at 5.0 eV. For light polarised across c, the ε₂ of the transitions between bands is already over 1 at 0.3 eV, the lowest energy that is looked at, so no onset is given. A clear window, in which it stays under 1 just above the plasmon, is looked for only where the plasmon lies under 5 eV.", "At 633 nm, depending on the polarisation, it reflects 74% across c and 79% along c, a contrast of 4 points by the unrounded values.", "Between 0.5 and 5 eV, a small sphere of it in water absorbs with its most prominent peak at 3.40 eV, where its cross-section for each volume is 79 μm² per μm³ and ε is −3.3 + 4.2i for the polarisation that absorbs most. The sphere's plasmon needs ε₁ near −3.5 and a small ε₂.", "From 3.65 eV to 4.64 eV, ε₁ is negative for one polarisation and positive for another, and that is the widest of several such stretches. But to count as hyperbolic it has to be larger in size than ε₂ in both, and no such range is 0.05 eV wide. Within that stretch it comes nearest at 3.90 eV, where ε is −1.1 + 4.6i across c and 1.1 + 4.4i along c."]}, "run_times": {"this_property": ["r²SCAN single point with independent-particle optics (9 atoms, 392 k-points, 139 bands, k·p interpolation between the k-points): 88 s on 4 vCPUs (AMD EPYC)."]}}